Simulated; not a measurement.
{"material": "amorphous Zr₅₆Mg₄₄ oxide", "family": "amorphous high-κ oxides", "design": {"base": "Zr", "second": "Mg", "second_percent": 44, "third": null, "third_percent": 0, "fourth": null, "fourth_percent": 0, "nitrogen": 0}, "nominal_atomic_percent": {"Mg": 17.19, "O": 60.94, "Zr": 21.88}, "method": "One cell of this glass, which learned potentials quenched from the melt and DFT then relaxed. One cell's values scatter about the glass's. Springs kept the hot anions from pairing. So fast a quench leaves more disorder than a real glass has, and the composition may really crystallise or unmix. VASP then calculated the cells in r²SCAN+rVV10 at one k-point, without spin. A cell counts as relaxed if no force is over 0.15 eV/Å. A learned potential proposes how the ions follow a strain or a field, and directions in which it slides are pinned. That can leave one cell's modulus a fifth too high. The moduli are Voigt's averages, an upper bound. Neighbours are counted within 1.32 times the cation's usual distance to its three nearest anions, and their means are over the cations. The mean bond length averages each kind of bond's median. The formation energy is from the elements' crystals and molecules, whose runs had their own cutoff and k-meshes, with no correction. The electrons' responses are plain r²SCAN's. The spectrum is of independent electrons on a finer mesh, with the empty bands raised by HSE06's shift. Tauc's line is fitted where α is 30,000 to 200,000 per cm, and no gap is given where it ends well below the cells' lowest transitions. The index is at 633 nm, from ε∞ in a finite field, with that spectrum's dispersion.", "check_against_measurements": {"summary": "Against measurements on dense films and bulk glasses of oxides and oxynitrides, this method's mean error, and its root-mean-square error in a change, were: density 1% low and 5% (45 cases); Young's modulus 18% low and 21% (29 cases); index 1% high and 3% (34 cases); dielectric constant κ 3% low and 37% (76 cases); Tauc gap 13% low and 23% (31 cases, and 1 with no value). Over amorphous materials of all sorts, they were 1% high and 2% for 50 bond lengths, and 1% high and 13% for 53 coordination numbers. No formation energy or thermal conductivity was compared.", "properties": {"density": {"bar": "met", "least_change_taken_as_resolved": "12%"}, "Young's modulus": {"bar": "missed, with an error in a change of 21% (23% among films), against a bar of 11% and 64% for predicting no change", "least_change_taken_as_resolved": "26%"}, "refractive index": {"bar": "missed, with an error in a change of 4.1% among films, against a bar of 3.5% and 19% for predicting no change", "least_change_taken_as_resolved": "7%"}, "dielectric constant κ": {"bar": "missed, with an error in a change of 37% (45% among films), against a bar of 15% and 90% for predicting no change", "least_change_taken_as_resolved": "57%"}, "Tauc gap": {"bar": "missed, with an error in a change of 23%, against a bar of 9% and 39% for predicting no change", "least_change_taken_as_resolved": "26%"}, "mean bond length": {"bar": "missed, with an error in a change of 2.7% among films, against a bar of 2% and 22% for predicting no change", "least_change_taken_as_resolved": "4%"}, "mean coordination number": {"bar": "missed, with an error in a change of 13% (15% among films), against a bar of 10% and 69% for predicting no change", "least_change_taken_as_resolved": "17%"}}}, "known_limit": "In the comparison with measurements, five of nine films with much La or Zr had a calculated κ of 1.6 to 1.8 times the measured one, though two of LaLuO₃ had a third too little. So a rise in κ that comes from adding either may not be real.", "atoms_in_the_cell": {"Mg": 17, "O": 61, "Zr": 22}, "density_g_per_cm3": 4.599, "youngs_modulus_gpa": 135.22, "mean_coordination": 5.641, "mean_bond_length_angstrom": 2.084, "formation_energy_ev_per_atom": -3.413, "static_dielectric_constant": 17.01, "refractive_index": 1.995, "tauc_gap_ev": 5.416, "bulk_modulus_gpa": 105.974, "shear_modulus_gpa": 52.519, "electronic_dielectric_constant": 3.862, "hse06_gap_between_levels_at_gamma_ev": 5.454, "failures": [], "structure_from_the_learned_potential": {"cubic_cell_side_angstrom": 10.714, "positions_angstrom": {"Mg": [[2.169, 4.268, 9.49], [8.082, 8.746, 5.202], [2.583, 9.437, 5.116], [3.444, 1.194, 3.817], [6.347, 9.696, 2.508], [7.239, 6.163, 2.79], [8.228, 4.059, 0.731], [2.723, 2.23, 0.784], [1.91, 7.36, 10.058], [7.865, 8.743, 8.04], [10.474, 2.574, 9.687], [3.638, 4.502, 6.284], [9.401, 0.67, 1.79], [9.297, 3.442, 3.627], [6.288, 5.873, 7.684], [7.903, 3.594, 8.471], [1.594, 9.903, 1.948]], "O": [[5.326, 6.443, 3.088], [1.5, 7.816, 5.854], [2.445, 0.351, 0.629], [0.63, 6.748, 2.698], [9.543, 10.334, 5.408], [7.114, 9.895, 6.676], [1.309, 2.848, 8.278], [5.549, 4.045, 1.974], [4.205, 8.791, 6.167], [9.597, 4.503, 2.002], [4.773, 3.714, 4.804], [9.469, 2.426, 7.914], [9.355, 10.212, 8.113], [2.847, 5.982, 8.906], [7.365, 4.396, 6.686], [9.789, 5.29, 7.41], [5.314, 0.53, 3.452], [9.41, 1.242, 10.654], [9.278, 7.441, 0.213], [5.25, 0.895, 0.0], [3.744, 0.682, 5.677], [4.53, 6.21, 6.831], [10.333, 1.82, 2.99], [9.182, 7.852, 6.635], [6.008, 4.361, 9.019], [3.865, 3.392, 10.314], [3.376, 5.599, 1.339], [1.172, 3.273, 0.309], [5.096, 9.129, 1.089], [0.564, 7.737, 8.56], [1.862, 0.001, 3.727], [3.348, 5.931, 4.584], [7.546, 8.111, 1.984], [3.714, 2.465, 2.431], [0.727, 5.84, 10.474], [7.696, 6.888, 8.846], [4.0, 2.94, 7.424], [3.162, 8.688, 8.941], [2.438, 8.47, 0.848], [3.56, 8.445, 3.588], [7.148, 5.67, 0.81], [3.705, 0.709, 8.718], [8.897, 7.301, 4.026], [7.388, 2.543, 3.241], [9.225, 4.324, 9.806], [6.827, 6.953, 5.946], [7.006, 1.644, 8.465], [10.355, 9.693, 2.193], [5.134, 6.938, 10.561], [9.426, 2.347, 5.448], [7.124, 9.455, 9.739], [10.307, 4.852, 4.907], [6.92, 2.693, 0.22], [7.77, 4.875, 4.167], [7.433, 0.35, 1.597], [1.802, 4.386, 3.251], [1.725, 4.995, 6.412], [1.367, 10.492, 6.594], [1.407, 2.301, 5.589], [6.294, 8.968, 4.327], [6.725, 1.491, 5.805]], "Zr": [[1.308, 6.003, 4.649], [6.694, 3.351, 5.012], [5.252, 4.97, 0.148], [0.231, 0.922, 4.597], [7.553, 0.675, 10.258], [7.049, 7.682, 0.053], [0.739, 4.849, 1.554], [5.567, 10.501, 5.479], [5.926, 1.982, 1.963], [3.88, 4.524, 3.079], [0.079, 3.595, 6.653], [3.808, 10.047, 10.369], [5.086, 2.336, 9.046], [9.77, 6.227, 9.286], [8.641, 5.947, 5.745], [2.56, 1.439, 7.205], [2.936, 7.328, 7.497], [9.676, 7.862, 2.196], [5.017, 7.305, 4.984], [8.482, 0.934, 6.827], [3.974, 7.599, 1.848], [10.712, 9.06, 7.144]]}}, "structure_relaxed_by_dft": {"cubic_cell_side_angstrom": 10.704, "positions_angstrom": {"Mg": [[2.14, 4.279, 9.479], [8.102, 8.769, 5.249], [2.577, 9.443, 5.135], [3.445, 1.114, 3.735], [6.362, 9.659, 2.521], [7.057, 5.902, 2.628], [8.261, 4.022, 0.686], [2.708, 2.234, 0.788], [1.944, 7.325, 10.059], [7.817, 8.74, 8.06], [10.473, 2.566, 9.674], [3.638, 4.497, 6.264], [9.389, 0.665, 1.791], [9.306, 3.478, 3.61], [6.29, 5.849, 7.655], [7.888, 3.584, 8.469], [1.538, 9.889, 1.922]], "O": [[5.257, 6.417, 3.081], [1.479, 7.83, 5.864], [2.446, 0.356, 0.643], [0.689, 6.754, 2.658], [9.536, 10.336, 5.435], [7.094, 9.902, 6.694], [1.316, 2.853, 8.268], [5.534, 4.091, 1.924], [4.195, 8.759, 6.187], [9.57, 4.589, 1.99], [4.821, 3.78, 4.781], [9.466, 2.432, 7.903], [9.327, 10.228, 8.155], [2.955, 5.954, 8.941], [7.389, 4.396, 6.688], [9.813, 5.319, 7.393], [5.344, 0.537, 3.436], [9.407, 1.25, 10.649], [9.261, 7.422, 0.222], [5.265, 0.892, 10.684], [3.71, 0.646, 5.623], [4.541, 6.189, 6.796], [10.318, 1.836, 2.977], [9.147, 7.872, 6.75], [5.972, 4.334, 8.985], [3.828, 3.367, 10.279], [3.289, 5.589, 1.334], [1.156, 3.27, 0.324], [5.064, 9.152, 1.144], [0.611, 7.715, 8.555], [1.818, 10.693, 3.709], [3.306, 5.956, 4.569], [7.523, 7.933, 2.067], [3.734, 2.465, 2.421], [0.748, 5.807, 10.42], [7.652, 6.866, 8.848], [4.026, 2.907, 7.356], [3.194, 8.657, 8.939], [2.42, 8.472, 0.841], [3.585, 8.485, 3.614], [7.116, 5.591, 0.669], [3.679, 0.702, 8.706], [9.153, 7.396, 4.192], [7.395, 2.603, 3.2], [9.242, 4.315, 9.765], [6.843, 6.959, 5.935], [6.998, 1.638, 8.448], [10.296, 9.657, 2.177], [5.099, 6.971, 10.639], [9.389, 2.362, 5.431], [7.089, 9.418, 9.763], [10.304, 4.829, 4.9], [6.953, 2.658, 0.214], [7.772, 4.94, 4.155], [7.435, 0.318, 1.596], [1.775, 4.361, 3.265], [1.734, 5.024, 6.43], [1.354, 10.501, 6.599], [1.388, 2.308, 5.586], [6.318, 8.964, 4.344], [6.726, 1.495, 5.764]], "Zr": [[1.277, 6.04, 4.654], [6.73, 3.374, 5.017], [5.161, 4.985, 0.083], [0.216, 0.941, 4.596], [7.558, 0.656, 10.241], [7.059, 7.639, 0.073], [0.764, 4.857, 1.554], [5.56, 10.501, 5.465], [5.934, 1.99, 1.948], [3.848, 4.525, 3.076], [0.074, 3.605, 6.643], [3.812, 10.037, 10.366], [5.071, 2.323, 9.017], [9.769, 6.235, 9.273], [8.67, 5.998, 5.744], [2.554, 1.442, 7.18], [2.94, 7.303, 7.492], [9.656, 7.81, 2.25], [5.021, 7.303, 4.98], [8.461, 0.944, 6.829], [3.935, 7.611, 1.865], [10.697, 9.074, 7.184]]}}, "run_times": ["melt and quench on the learned potential PET-MAD-S 1.6 (with VASP's single points, to correct its pressure), 6 runs (100 to 102 atoms): 5,634 to 13,829 s each on 4 vCPUs (AMD EPYC).", "r²SCAN+rVV10 relaxation in VASP, 6 runs (100 to 102 atoms): 382 to 948 s each on 16 vCPUs (AMD EPYC, Intel Xeon).", "r²SCAN response to a field in VASP, 4 runs (100 to 102 atoms): 1,739 to 2,949 s each on 16 vCPUs (AMD EPYC).", "r²SCAN+rVV10 force constants in VASP, 4 runs (100 to 102 atoms): 580 to 660 s each on 16 vCPUs (AMD EPYC).", "r²SCAN+rVV10 elastic constants in VASP, 6 runs (100 to 102 atoms): 754 to 1,107 s each on 16 vCPUs (AMD EPYC, Intel Xeon).", "HSE06 levels in VASP, 4 runs (100 to 102 atoms): 189 to 329 s each on 16 vCPUs (AMD EPYC).", "r²SCAN optical spectrum in VASP, 4 runs (100 to 102 atoms): 720 to 873 s each on 16 vCPUs (AMD EPYC)."]}